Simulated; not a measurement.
{"material": "amorphous Si₁₅Ge₅Se₈₀", "nominal_atomic_percent": {"Ge": 5.0, "Se": 80.0, "Si": 15.0}, "how_its_cells_were_made": "A learned potential (a NEP) cooled 6 melts of about 100 atoms (starting temperature 1200 K) at 0.7 K/ps, under 0.3 GPa, and another, PET-MAD, annealed them. VASP, in r²SCAN+rVV10 without spin, then relaxed each glass's atoms and volume at 0 K. The melts were cooled under a load, which was chosen to bring six trial glasses near their measured densities. So fast a quench leaves more disorder than a real glass has, and the composition may really crystallise or unmix.", "cell": "Number 4 of 6. One cell's values scatter about the glass's.", "atoms_in_the_cell": {"Ge": 5, "Se": 80, "Si": 15}, "structure": {"method": "A learned potential's quench, last relaxed in r²SCAN+rVV10 by our DFT code.", "cubic_cell_side_angstrom": 14.746, "positions_angstrom": {"Ge": [[13.38, 1.67, 0.5], [2.71, 2.78, 7.36], [4.51, 4.38, 9.86], [7.95, 0.19, 7.25], [0.29, 12.35, 9.71]], "Se": [[8.86, 1.56, 13.45], [8.91, 8.83, 2.56], [10.21, 10.96, 10.31], [14.61, 14.47, 3.11], [7.75, 2.0, 8.8], [12.73, 9.03, 12.32], [2.19, 4.97, 9.83], [8.56, 8.5, 7.22], [14.17, 8.08, 4.18], [14.1, 5.9, 3.48], [14.67, 0.05, 14.15], [13.52, 11.36, 2.29], [13.08, 13.56, 9.05], [5.78, 2.83, 0.3], [7.45, 5.12, 12.95], [8.44, 6.99, 3.95], [0.61, 1.89, 3.65], [3.09, 0.74, 1.49], [9.33, 13.35, 8.36], [3.7, 14.46, 12.74], [12.04, 7.56, 1.05], [4.14, 10.73, 12.78], [0.07, 11.61, 5.65], [0.81, 12.11, 12.02], [3.11, 7.82, 7.81], [11.43, 0.81, 1.53], [0.44, 8.85, 0.52], [6.02, 6.56, 1.52], [3.68, 9.88, 6.77], [4.01, 7.82, 9.96], [12.63, 3.29, 6.98], [2.89, 0.91, 5.87], [1.65, 4.4, 5.97], [8.33, 10.52, 5.94], [3.76, 12.44, 9.62], [9.9, 13.82, 4.47], [12.34, 11.38, 0.25], [7.26, 9.98, 14.4], [10.95, 3.87, 8.51], [10.23, 7.28, 10.4], [13.78, 6.5, 9.87], [14.55, 5.79, 13.32], [8.88, 1.03, 5.21], [12.33, 2.96, 13.56], [6.79, 10.48, 9.18], [11.04, 14.27, 11.96], [5.85, 6.35, 10.02], [10.03, 1.88, 9.4], [11.89, 10.51, 7.23], [1.97, 13.7, 8.73], [14.6, 3.23, 1.77], [4.99, 9.49, 4.88], [9.75, 7.88, 0.61], [1.16, 7.72, 13.33], [14.67, 7.86, 6.52], [3.42, 8.73, 3.27], [1.57, 2.71, 9.43], [4.98, 3.35, 7.78], [9.43, 3.98, 1.2], [12.02, 14.07, 5.57], [11.79, 5.33, 3.85], [12.99, 0.34, 10.8], [11.83, 7.05, 8.63], [10.92, 5.69, 11.99], [3.65, 5.55, 13.48], [7.35, 12.84, 12.07], [5.81, 13.01, 0.71], [4.9, 2.72, 11.5], [4.81, 7.39, 14.44], [4.38, 2.21, 4.59], [11.37, 11.99, 12.1], [11.66, 10.84, 3.68], [0.37, 10.04, 9.17], [9.94, 7.34, 5.74], [5.13, 5.72, 4.97], [2.07, 12.22, 0.68], [11.81, 3.2, 4.78], [7.53, 9.03, 12.25], [2.71, 5.1, 2.47], [6.15, 13.42, 6.79]], "Si": [[3.72, 13.74, 0.17], [6.05, 11.72, 13.59], [10.51, 2.3, 0.07], [8.04, 10.92, 11.04], [4.32, 6.64, 3.04], [3.06, 12.49, 11.8], [3.38, 4.31, 4.51], [12.54, 11.86, 5.53], [14.12, 9.99, 7.14], [7.88, 3.4, 14.39], [5.41, 4.14, 13.2], [7.68, 11.95, 7.62], [1.18, 14.25, 1.23], [13.02, 9.22, 14.57], [12.95, 6.77, 11.99]]}}, "density": {"method": "The volume that VASP's r²SCAN+rVV10 gave after the learned potential's quench.", "known_error": "It was about 4% under the measured density in 32 chalcogenide glasses and films.", "g_per_cm3": 3.68}, "thermal_conductivity": {"method": "Calculated by the harmonic theory of Allen and Feldman, in r²SCAN+rVV10 without spin, by our plane-wave PAW DFT code. That relaxed the cell's atoms again at its volume, to 0.003 eV/Å, and found its force constants by perturbation theory, at 300 eV and Γ. They were interpolated to 4×4×4 wavevectors, with the long-ranged forces of the Born charges. A mode's diffusivity sums its couplings to the others by the heat flux, and we gave that sum's delta function a Gaussian's standard deviation of 0.41 meV, which is four spacings of the lower half of the modes. The modes have Bose–Einstein statistics, and the structure is frozen at every temperature. Anharmonicity, the long free paths of sound waves, any electrons' heat and a film's interfaces are left out.", "known_error": "It usually reads low, and it failed its check on changes. For about 35 chalcogenide glasses and films at room temperature, it gave a median of about 0.75 of the measured value, and 0.6 to 1.15 for eight in ten. Most bulk selenides read about 0.7, as did Ge₂Sb₂Te₅, the best-measured film, while one laboratory's films and two Te-rich glasses mostly read high. It followed the changes among bulk Ge–Ga–Se glasses, but among like tellurides it did worse than assuming none. Other temperatures are unchecked, and many such glasses soften or crystallise below 600 K.", "cautions": ["Some of these results are doubtful; see the notes after them."], "at_300_k_w_per_m_k": 0.113, "along_x_y_and_z_at_300_k_w_per_m_k": [0.115, 0.098, 0.125], "by_temperature_w_per_m_k": {"100 K": 0.102, "150 K": 0.108, "200 K": 0.11, "250 K": 0.112, "300 K": 0.113, "400 K": 0.114, "500 K": 0.114, "600 K": 0.114}, "notes_on_the_results": {"cautions": ["In this cell, some interpolated modes away from Γ are imaginary, and are left out."]}}, "dielectric_response": {"method": "Perturbation theory in r²SCAN+rVV10 by our DFT code, on one shifted k-point, with the ions' part from the harmonic modes at Γ. One soft mode can dominate that part in a cell.", "known_error": "These weren't checked against measurements, and defect levels in a quenched cell's gap can inflate them. In 99 chalcogenide cells the electronic constant was a median 6% above that of a method in VASP, and the static one 9%.", "electronic_dielectric_constant": 5.34, "static_dielectric_constant": 6.42, "mean_born_charges_e": {"Ge": 2.19, "Se": -0.55, "Si": 2.21}}, "run_times": ["r²SCAN+rVV10 relaxation, perturbation theory with a field and Allen–Feldman sums in our DFT code (100 atoms): 1,047 s on 16 vCPUs (AMD EPYC)."]}